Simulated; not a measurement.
{"formula": "Ca2NpO4", "space_group": "Pbam", "property": "relaxed structure and formation energy", "method": {"name": "r²SCAN", "program": "dft", "known_error": "On compounds of Pa to Cm in our tests, with or without rVV10, it missed over 50 measured formation enthalpies by 0.07 to 0.08 eV per atom and 147 volumes by 2.2% on average."}, "notes": ["A learned potential took the relaxation's first steps, and DFT finished it. No distortion of lower symmetry was looked for, except any that an order of spins or orbitals brings, so the crystal may be unstable against one.", "The values with spin–orbit coupling rest on a further run, with no atom moved and the spins started along c. All the others leave it out. With Pa to Cm we haven't tested the coupling's effect on the formation energy against measurement, and it can differ much between functionals and between programs.", "The hull is built from a list of measured and predicted phases of these elements, in the same method. Most of those were relaxed by a learned potential and then loosely by DFT, which in a few left the potential's cell as it was.", "In our tests the cohesive energies of Th to Cm missed by up to 1 eV per atom.", "A label such as O1 counts that element's sites, in the structure's order.", "The formation energy is relative to fcc Ca, α-Np and O₂ molecules.", "Our list of phases has no other structure of this formula, so none was compared.", "A partly filled 5f shell has several states in r²SCAN, and a calculation can end in one that is up to 0.1 eV per atom above the lowest, with another gap and another ranking of the magnetic orders.", "The moments on neptunium are the spins alone, without the orbital moment, which opposes the spin and is usually as large or larger. The real moments on neptunium, and their order, may be quite different, or they may vanish.", "Neptunium has no stable isotope, so this crystal is radioactive.", "Its gap is called direct or indirect in the zone of the magnetic cell, which is twice as large as the crystal's primitive cell and folds its bands. r²SCAN puts the filled 5f levels of neptunium too high and the empty ones too low, so the real gap may be much wider than r²SCAN's, as it was by 1.5 to 2 eV in our tests of three dioxides.", "With spin–orbit coupling a gap in r²SCAN is usually too narrow, so it needn't be nearer the real one than the gap without.", "r²SCAN can choose the wrong magnetic order, or give one to a crystal that really has none."], "values": {"formation_energy_eV_per_atom": -3.392, "energy_above_hull_meV_per_atom": 28, "cohesive_energy_eV_per_atom": 6.23, "band_gap_eV": 1.52, "gap_is_direct": false, "least_direct_gap_eV": 1.58, "density_g_per_cm3": 6.26, "volume_Å3_per_atom": 14.45, "magnetic_order": "antiferromagnetic", "kind_of_order_is_decided_in_this_method": true, "net_moment_μB_per_formula_unit": 0.0, "formation_energy_with_spin_orbit_eV_per_atom": -3.394, "band_gap_with_spin_orbit_eV": 1.41, "dimensions_of_bonding": 3, "is_polar": false, "nearest_neighbours_Å": {"Np–O": 2.2, "Ca–O": 2.31}, "neighbours": {"Ca": "7 O (6 at 2.31 to 2.47 and 1 at 2.98 Å)", "Np": "6 O (2 at 2.20 and 4 at 2.28 Å) [NpO₆ octahedron, angles 80 to 100°]", "O1": "2 Np at 2.28 Å and 3 Ca (1 at 2.31, 1 at 2.47 and 1 at 2.98 Å)", "O2": "1 Np at 2.20 Å and 4 Ca (2 at 2.43 and 2 at 2.45 Å)"}, "shortest_distances_of_other_pairs_Å": {"Ca–Ca": 3.24, "Np–Np": 3.5, "Ca–Np": 3.57}, "lowest_mixture_of_other_formulas": [{"formula": "CaO", "space_group": "Fm-3m", "share_of_atoms": 0.571, "formation_energy_eV_per_atom": -3.219, "structure_is_from": "the Materials Project"}, {"formula": "NpO2", "space_group": "Fm-3m", "share_of_atoms": 0.429, "formation_energy_eV_per_atom": -3.689, "structure_is_from": "the Materials Project"}], "energy_above_that_mixture_meV_per_atom": 28}, "structure": {"cell": {"a": 5.818, "b": 9.945, "c": 3.497}, "sites": [["Ca", "4g", 0.0601, 0.3215, 0], ["Np", "2b", 0, 0, 0.5], ["O", "4g", 0.2414, 0.0407, 0], ["O", "4h", 0.1527, 0.7977, 0.5]], "relaxed_in": "r²SCAN", "before_relaxation": {"source": "a calculated one from the Alexandria database", "space_group": "Pbam", "cell": {"a": 5.852, "b": 10.055, "c": 3.482}, "sites": [["Ca", "4g", 0.0615, 0.3222, 0], ["Np", "2b", 0, 0, 0.5], ["O", "4g", 0.2405, 0.0417, 0], ["O", "4h", 0.1472, 0.8005, 0.5]]}}, "notes_on_the_results": {"notes": ["Through its 7 O, Ca shares faces with 2 Ca, edges with 3 Ca and 4 Np, and corners with 6 Ca and 2 Np. Through its 6 O, Np shares edges with 8 Ca and 2 Np, and corners with 4 Ca."]}, "run_times": {"relaxation_and_ground_state": ["The learned potential PET-OMat, first guess at the structure, which DFT may not use (14 atoms): 9 s on 4 vCPUs (Intel Xeon).", "r²SCAN single point, 14 runs: from 4 s (14 atoms, 30 k-points, light settings) to 51 s (28 atoms, 18 k-points, spin-polarised, light settings) on 4 vCPUs (AMD EPYC), summing to 5.2 min.", "r²SCAN single point, 4 runs (spin-polarised): from 18 s (14 atoms, 192 k-points) to 55 s (56 atoms, 8 k-points, light settings) on 16 vCPUs, summing to 2.4 min.", "r²SCAN relaxation, 4 runs (spin-polarised): from 53 s (28 atoms, 24 k-points, 7 steps) to 3.6 min (14 atoms, 135 k-points, 7 steps) on 16 vCPUs, summing to 8.4 min.", "r²SCAN single point with band energies, 3 runs (28 atoms, spin-polarised): from 37 s (18 k-points, bands at 14 k-points) to 2.8 min (96 k-points, bands at 25 k-points) on 16 vCPUs, summing to 4.6 min.", "r²SCAN+SOC single point with band energies, 2 runs (28 atoms, 18 k-points): 7.1 min (bands at 14 k-points) and 28 min (with a search for the band edges over many further k-points) on 16 vCPUs (Intel Xeon).", "Together these used 14 vCPU-hours."]}}